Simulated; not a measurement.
{"formula": "Ti2NiPdAu2Al2", "space_group": "P-4m2", "property": "relaxed structure and formation energy", "method": {"name": "r²SCAN", "program": "our DFT code", "known_error": "On alloys and other crystals with few anions or none in our tests, it missed measured formation enthalpies by 0.05 eV per atom and volumes by 1.5% on average. Its competing phases and elements may have used any of our builds. Put on one zero, their energies agreed within 0.13 meV per atom in nine of ten, but about one magnetic run in fifty ended in another state."}, "notes": ["A learned potential took the relaxation's first steps, and DFT finished it. No distortion of lower symmetry was looked for, except any that an order of spins or orbitals brings, so the crystal may be unstable against one.", "The values with spin–orbit coupling rest on a further run, with no atom moved. All the others leave it out. In our tests on six compounds, our DFT code and VASP differed by 0.01 eV per atom on average in the coupling's effect on the formation energy.", "The hull is built from a list of measured and predicted phases of these elements, in the same method. Most of those were relaxed by a learned potential and then loosely by DFT, which in a few left the potential's cell as it was.", "In our tests the cohesive energies of 22 transition metals missed by 0.4 eV per atom on average, and a compound carries its elements' errors in proportion.", "The states at the Fermi level are averaged over about 0.1 eV.", "A label such as Au1 counts that element's sites, in the structure's order.", "Our list of phases has no other structure of this formula, so none was compared."], "values": {"formation_energy_eV_per_atom": -0.551, "energy_above_hull_meV_per_atom": 95, "cohesive_energy_eV_per_atom": 4.57, "band_gap_eV": 0.0, "states_at_fermi_level_per_eV_per_atom": 0.58, "unenhanced_sommerfeld_coefficient_mJ_per_K2_per_mol_of_atoms": 1.36, "density_g_per_cm3": 9.72, "volume_Å3_per_atom": 15.14, "magnetic_order": "none", "formation_energy_with_spin_orbit_eV_per_atom": -0.572, "band_gap_with_spin_orbit_eV": 0.0, "states_at_fermi_level_with_spin_orbit_per_eV_per_atom": 0.58, "dimensions_of_bonding": 3, "is_polar": false, "nearest_neighbours_Å": {"Ti–Au": 2.66, "Ti–Ni": 2.66, "Au–Al": 2.68, "Ni–Al": 2.68, "Pd–Al": 2.72}, "neighbours": {"Ti": "2 Ni at 2.66 Å, 4 Au (2 at 2.66 and 2 at 2.74 Å), 2 Pd at 2.74 Å and 5 Al at 3.08 Å", "Ni": "4 Ti at 2.66 Å, 4 Al at 2.68 Å and 4 Au at 3.08 Å", "Pd": "4 Al at 2.72 Å, 4 Ti at 2.74 Å and 4 Au at 3.08 Å", "Au1": "4 Ti at 2.66 Å, 4 Al at 2.68 Å and 4 Ni at 3.08 Å", "Au2": "4 Al at 2.72 Å, 4 Ti at 2.74 Å and 4 Pd at 3.08 Å", "Al": "2 Ni at 2.68 Å, 4 Au (2 at 2.68 and 2 at 2.72 Å), 2 Pd at 2.72 Å and 5 Ti at 3.08 Å"}, "lowest_mixture_of_other_formulas": [{"formula": "PdAl", "space_group": "P2_13", "share_of_atoms": 0.25, "formation_energy_eV_per_atom": -0.926, "structure_is_from": "the Materials Project"}, {"formula": "Ni2TiAl", "space_group": "Fm-3m", "share_of_atoms": 0.25, "formation_energy_eV_per_atom": -0.636, "structure_is_from": "the Materials Project"}, {"formula": "TiAuAl", "space_group": "P6_3/mmc", "share_of_atoms": 0.188, "formation_energy_eV_per_atom": -0.555, "structure_is_from": "the Materials Project"}, {"formula": "TiAu2", "space_group": "Cmcm", "share_of_atoms": 0.188, "formation_energy_eV_per_atom": -0.489, "structure_is_from": "our own calculations"}, {"formula": "TiAu", "space_group": "Pmma", "share_of_atoms": 0.125, "formation_energy_eV_per_atom": -0.478, "structure_is_from": "the Materials Project"}], "energy_above_that_mixture_meV_per_atom": 95}, "structure": {"cell": {"a": 4.36, "c": 6.374}, "sites": [["Ti", "2g", 0, 0.5, 0.2384], ["Ni", "1a", 0, 0, 0], ["Pd", "1c", 0.5, 0.5, 0.5], ["Au", "1b", 0.5, 0.5, 0], ["Au", "1d", 0, 0, 0.5], ["Al", "2g", 0, 0.5, 0.7546]], "relaxed_in": "r²SCAN", "before_relaxation": {"source": "a calculated one from the Open Quantum Materials Database", "space_group": "P-4m2", "cell": {"a": 4.421, "c": 6.314}, "sites": [["Ti", "2g", 0, 0.5, 0.2374], ["Ni", "1a", 0, 0, 0], ["Pd", "1c", 0.5, 0.5, 0.5], ["Au", "1b", 0.5, 0.5, 0], ["Au", "1d", 0, 0, 0.5], ["Al", "2g", 0, 0.5, 0.7553]]}}, "notes_on_the_results": {"notes": ["The formation energy is relative to ω-Ti (lower in r²SCAN than its usual form), ferromagnetic fcc Ni, fcc Pd (ferromagnetic in r²SCAN, unlike the real metal; the moments lower that metal by about 10 meV per Pd atom), fcc Au and fcc Al.", "No lower state came from starting with parallel or opposed spins."]}, "run_times": {"relaxation_and_ground_state": ["The learned potential PET-OMat, first guess at the structure, which DFT may not use (8 atoms): 8 s on 4 vCPUs (Intel Xeon).", "Our DFT code, r²SCAN single point, 9 runs: from 11 s (8 atoms, 256 k-points, light settings) to 33 s (16 atoms, 128 k-points, spin-polarised, light settings) on 4 vCPUs (AMD EPYC), summing to 3.0 min.", "Our DFT code, r²SCAN single point, 2 runs (16 atoms, 128 k-points, spin-polarised, light settings): 15 s each on 16 vCPUs (AMD EPYC).", "Our DFT code, r²SCAN relaxation (8 atoms, 294 k-points, 6 steps): 20 s on 4 vCPUs (AMD EPYC).", "Our DFT code, r²SCAN single point with band energies (8 atoms, 384 k-points, bands at 186 k-points): 28 s on 4 vCPUs (AMD EPYC).", "Our DFT code, r²SCAN single point with density of states (8 atoms, 245 k-points, 1,960-point k-mesh for the density of states): 23 s on 4 vCPUs (Intel Xeon).", "Our DFT code, r²SCAN+SOC single point with density of states (8 atoms, 245 k-points, 1,960-point k-mesh for the density of states): 27 s on 16 vCPUs (AMD EPYC).", "Together these used 32 vCPU-minutes."]}}